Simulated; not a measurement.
{"formula": "RuGe", "space_group": "P2_13", "property": "relaxed structure and ground state", "method": {"name": "BLYP", "program": "dft", "in_general": "The crystal is relaxed with density functional theory in a plane-wave PAW code, using BLYP, a GGA functional, with spin. DFT starts from a learned potential's guess (PET-MAD or PET-OMat) where that lies near the starting structure, and from the starting structure too where the guess goes far. A few collinear magnetic orders are tried wherever a moment survives, and the relaxation keeps the starting symmetry unless such an order lowers it. All this is at 0 K, for perfectly ordered crystals, without zero-point energy, spin–orbit coupling, a Hubbard U or long-range dispersion forces."}, "structure": {"cell": {"a": 5.01}, "sites": [["Ru", "4a", 0.3811, 0.3811, 0.3811], ["Ge", "4a", 0.6675, 0.6675, 0.6675]], "relaxed_in": "BLYP", "starting_structure": "a calculated one from the Materials Project", "before_relaxation": {"space_group": "P2_13", "cell": {"a": 4.857}, "sites": [["Ru", "4a", 0.3725, 0.3725, 0.3725], ["Ge", "4a", 0.664, 0.664, 0.664]]}}, "values": {"volume_Å3_per_atom": 15.72, "density_g_per_cm3": 9.17, "formation_energy_eV_per_atom": -0.082, "band_gap_eV": 0.0, "magnetic_order": "none"}, "notes_on_the_results": {"notes": ["Relaxed RuGe: space group P2_13, 8 atoms in the primitive cell, 15.72 Å³ per atom, 9.17 g/cm³", "Neighbours: Ru has 7 Ge (1 at 2.48, 3 at 2.51 and 3 at 2.96 Å) and 6 Ru at 3.07 Å. Ge has 7 Ru (1 at 2.48, 3 at 2.51 and 3 at 2.96 Å). The shortest Ge–Ge distance is 3.13 Å.", "Formation energy: −0.082 eV per atom, from hcp Ru (space group P6_3/mmc) and Ge (space group Fd-3m).", "Magnetism: no moments. No lower state came from starting with parallel spins.", "Band gap (BLYP): none, or under 0.05 eV, as the valence and conduction bands touch or nearly do. The density of states at the Fermi level, averaged over about 0.1 eV, is 0.40 per eV per atom."]}, "run_times": {"this_calculation": ["BLYP single point, 5 runs (8 atoms): from 4 s (250 k-points, light settings) to 12 s (250 k-points, spin-polarised, light settings) on 4 vCPUs, summing to 33 s.", "BLYP relaxation, 2 runs (8 atoms): 7 s (250 k-points, 6 steps) and 7 s (432 k-points, 3 steps) on 4 vCPUs (AMD EPYC).", "BLYP single point with band energies (8 atoms, 432 k-points, bands at 141 k-points): 13 s on 4 vCPUs (AMD EPYC).", "Together these used 4.0 vCPU-minutes."]}}